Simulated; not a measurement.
{"formula": "K2Si4O9", "space_group": "P-1", "property": "elastic stiffness", "method": {"name": "r²SCAN, from the stresses under strains of about 1% with the atoms relaxed, at 0 K", "program": "dft", "known_error": "In our tests of r²SCAN on semiconductors and insulators without moments, the bulk modulus was typically 6% from the measured one (167 crystals), and the shear modulus 4%, mostly too high (57)."}, "notes": ["The constants are the independent ones, in Voigt's notation, with x along a and y in the plane of a and b.", "The first three moduli are a polycrystal's, as Hill's means of Reuss's and Voigt's bounds, and they give the sound speeds and the Debye temperature. The hydrostatic bulk modulus is a single crystal's, in the limit of zero pressure. The minimum conductivity is Cahill's estimate of what vibrations alone would carry in the same solid fully disordered, at high temperature, and isn't the crystal's.", "An elastically stable crystal can still have unstable vibrations.", "The remaining notes are on the crystal's structure and ground state.", "The gap in r²SCAN is typically 20 to 30% too narrow, by our tests."], "structure": {"cell": {"a": 4.936, "b": 8.368, "c": 12.13, "alpha": 70.93, "beta": 89.74, "gamma": 89.05}, "sites": [["K", "2i", 0.2364, 0.4348, 0.1385], ["K", "2i", 0.2576, 0.9127, 0.6524], ["Si", "2i", 0.2048, 0.9418, 0.1459], ["Si", "2i", 0.2098, 0.6991, 0.3993], ["Si", "2i", 0.2842, 0.3174, 0.4462], ["Si", "2i", 0.2945, 0.8302, 0.9373], ["O", "2i", 0.0996, 0.2713, 0.5662], ["O", "2i", 0.1076, 0.9942, 0.86], ["O", "2i", 0.2317, 0.2052, 0.368], ["O", "2i", 0.2425, 0.8074, 0.0761], ["O", "2i", 0.2424, 0.5206, 0.3757], ["O", "2i", 0.2485, 0.6649, 0.9073], ["O", "2i", 0.2858, 0.8495, 0.2812], ["O", "2i", 0.3924, 0.1046, 0.0923], ["O", "2i", 0.4022, 0.7096, 0.5039]], "relaxed_in": "r²SCAN", "starting_structure": "a calculated one from the Materials Project"}, "values": {"bulk_modulus_GPa": 24.2, "shear_modulus_GPa": 18.6, "young_modulus_GPa": 44.4, "poisson_ratio": 0.19, "elastically_stable": true, "elastic_constants_GPa": {"C11": 69.1, "C12": 11.2, "C13": -4.3, "C22": 45.2, "C23": 18.8, "C33": 58.1, "C44": 17.0, "C55": 17.8, "C66": 16.7, "C14": 1.6, "C15": 1.9, "C16": -1.0, "C24": -5.7, "C25": -2.4, "C26": -3.1, "C34": -6.9, "C35": 0.2, "C36": -3.1, "C45": 3.1, "C46": -2.4, "C56": 1.4}, "density_g_per_cm3": 2.35, "hydrostatic_bulk_modulus_GPa": 23.5, "bulk_modulus_bounds_GPa": [23.5, 24.9], "shear_modulus_bounds_GPa": [17.1, 20.1], "universal_anisotropy_index": 0.93, "bulk_over_shear_modulus": 1.3, "young_moduli_along_x_y_z_GPa": [64.1, 35.4, 47.2], "linear_compressibilities_along_x_y_z_per_TPa": [13.0, 14.4, 15.3], "longitudinal_sound_speed_km_per_s": 4.57, "transverse_sound_speed_km_per_s": 2.81, "mean_sound_speed_km_per_s": 3.11, "debye_temperature_K": 369, "minimum_lattice_thermal_conductivity_W_per_m_K": 0.9}, "measured": ["Measured on K2Si4O9 (amorphous): Young's modulus 48 GPa.", "Measured on K2Si4O9 (amorphous): density 2.387 g/cm³.", "Measured on K2Si4O9 (phase not stated): density 2.335 g/cm³.", "Measured on K2Si4O9 (amorphous): shear modulus 19.35 GPa."], "ground_state": {"method": "r²SCAN", "program": "dft", "energy_above_hull_meV_per_atom": 0, "magnetic_order": "none"}, "run_times": {"this_property": ["r²SCAN relaxation in a fixed cell for the elastic constants, 5 runs (30 atoms, 36 k-points): from 43 s (5 steps) to 78 s (8 steps) on 4 vCPUs (Intel Xeon), summing to 5.6 min.", "r²SCAN relaxation in a fixed cell for the elastic constants, 8 runs (30 atoms, 36 k-points): from 20 s to 63 s (both of those: 7 steps) on 16 vCPUs (AMD EPYC), summing to 4.4 min.", "Together these used 92 vCPU-minutes."]}}